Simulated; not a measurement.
{"formula": "V5Ru4Pt", "space_group": "P4/mmm", "property": "plasma frequency and Fermi velocity", "method": {"name": "r²SCAN", "program": "The DFT code and BoltzTraP2 26.3.1", "known_error": "In our tests on 28 metals, its plasma frequencies missed the measured ones by 13% in the median and were mostly too high, most of all in the magnets Fe and FeSn, at 1.7 and 2.6 times the measured."}, "notes": ["BoltzTraP2 interpolated the bands from 1248 irreducible k-points. The sums over the Fermi surface are at 300 K, without spin–orbit coupling. The plasma frequency is Drude's, unscreened. All electrons are taken to have one mean free path λ, which isn't calculated. Correlations that make electrons heavier are left out.", "These are the figures of the magnetic order that is given, and can change much with that order.", "The remaining notes are on the crystal's structure and ground state.", "r²SCAN can give a metal moments that are too large, or that the real one lacks, and can choose the wrong order."], "caution": "The crystal's structure or ground state is in some doubt; see the notes after the results.", "structure": {"cell": {"a": 2.903, "c": 16.363}, "sites": [["V", "1a", 0, 0, 0], ["V", "2g", 0, 0, 0.1921], ["V", "2g", 0, 0, 0.3878], ["Ru", "2h", 0.5, 0.5, 0.0951], ["Ru", "2h", 0.5, 0.5, 0.278], ["Pt", "1d", 0.5, 0.5, 0.5]], "relaxed_in": "r²SCAN", "starting_structure": "a calculated one from the Alexandria database"}, "values": {"plasma_frequency_eV": 3.16, "rms_fermi_velocity_1e5_m_per_s": 2.5, "resistivity_times_mean_free_path_1e-16_ohm_m2": 13.8, "lowest_plasma_frequency_eV": 1.83, "highest_plasma_frequency_eV": 3.65, "resistivity_times_mean_free_path_along_best_axis_1e-16_ohm_m2": 10.5, "resistivity_times_mean_free_path_along_worst_axis_1e-16_ohm_m2": 38.3, "spin_polarisation_of_current_percent": 12}, "ground_state": {"method": "r²SCAN", "program": "dft", "energy_above_hull_meV_per_atom": 77, "magnetic_order": "ferrimagnetic", "kind_of_order_is_decided_in_this_method": false}, "notes_on_the_results": {"notes": ["The plasma frequency is 3.65 eV in the ab plane and 1.83 along c, with a root mean square of 3.16.", "The resistivity times λ is 10.5 × 10⁻¹⁶ Ω m² in the ab plane and 38.3 along c, with a harmonic mean of 13.8.", "The mean plasma frequency is 2.37 eV for the majority spin and 2.10 eV for the minority spin, which add in squares. In these sums the two spins have 0.56 and 0.29 states per eV and atom, with root-mean-square velocities of 2.30 and 2.85 × 10⁵ m/s. With one relaxation time, the current's spin polarisation is 12%, in favour of the majority spin.", "The remaining notes are on the crystal's structure and ground state.", "The magnetic order is undecided, since the runs disagree on how the lowest states rank.", "Against the structure on which the magnetic orders were first compared, the lowest one's relaxation shifts atoms by up to 0.13 Å."]}, "run_times": {"this_property": ["r²SCAN single point with band energies, 18 runs (20 atoms, 324 k-points, spin-polarised): from 37 s (bands at 40 k-points) to 82 s (bands at 160 k-points) on 16 vCPUs, summing to 20 min.", "BoltzTraP2, band interpolation and Boltzmann transport, 5 runs (20 atoms): from 5 s (42 bands, 40 irreducible k-points) to 36 s (42 bands, 1,248 irreducible k-points) on 4 vCPUs (AMD EPYC), summing to 68 s.", "Together these used 5.5 vCPU-hours."]}}